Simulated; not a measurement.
{"formula": "Ta5NbC6", "space_group": "C2/m", "property": "surface energy and work function", "of": {"face": "(1 0 -1)", "termination": "Ta5NbC6, with Ta5NbC6 at 2.23 Å beneath it as cut"}, "method": {"name": "r²SCAN on a slab", "program": "dft", "known_error": "In our r²SCAN tests, work functions were 0.2 eV too low on average and up to 0.7 (37 faces of 16 crystals), and five elements' mean surface energies within 21% of measurement; compounds' are untested."}, "notes": ["The surface stress is rough: in our test on one face of a metal, it went from 0.8 to 1.9 N/m with the mesh and the thickness.", "The cut breaks 26.7 Ta–Ta (3.15 to 3.17 Å), 16.7 Ta–C (2.22 to 2.24 Å), 13.4 Ta–Nb (3.15 Å) and 3.3 Nb–C (2.25 Å) bonds per nm², for the two new faces together.", "The slab is bare and stoichiometric. A learned potential (PET-OMat) chose its cut and starting positions, from which r²SCAN relaxed it. A reconstruction may have been missed, and no other thickness was tried.", "The values leave out spin–orbit coupling."], "values": {"surface_energy_J_per_m2": 1.69, "work_function_eV": 3.57, "tensile_surface_stress_averaged_over_directions_N_per_m": 4.7, "outer_atoms_move_out_from_slab_middle_A": {"C": 0.06, "Ta": -0.13, "Nb": -0.13}}, "structure": {"cell": {"a": 5.469, "b": 9.472, "c": 5.471, "beta": 109.49}, "sites": [["Ta", "2a", 0, 0, 0], ["Ta", "4g", 0, 0.3347, 0], ["Ta", "4h", 0, 0.1659, 0.5], ["Nb", "2d", 0, 0.5, 0.5], ["C", "4i", 0.2479, 0, 0.7518], ["C", "8j", 0.2481, 0.1683, 0.2485]], "relaxed_in": "r²SCAN", "starting_structure": "a calculated one from the Alexandria database", "slab": {"atoms": 60, "thickness_A": 11.2, "surface_cell": {"a": 6.31, "b": 9.47, "gamma": 90.0}}}, "ground_state": {"method": "r²SCAN", "program": "dft", "energy_above_hull_meV_per_atom": 5, "magnetic_order": "none"}, "run_times": {"this_property": ["The learned potential PET-OMat, first guess at the structure, which DFT may not use (12 atoms): 8 s on 4 vCPUs (Intel Xeon).", "The learned potential PET-OMat, screening and relaxations of candidate slabs, 3 runs (at most 112 atoms): from 25 s (1 face) to 3.7 min (17 faces) on 16 vCPUs (AMD EPYC), summing to 5.2 min.", "r²SCAN relaxation in a fixed cell, 2 runs (60 atoms, cell with vacuum): 55 s (30 k-points, 6 steps) and 77 s (24 k-points, 8 steps) on 16 vCPUs (AMD EPYC).", "r²SCAN single point, 3 runs: from 36 s (12 atoms, 1,620 k-points) to 2.0 min (12 atoms, 1,680 k-points) on 4 vCPUs, summing to 4.3 min.", "r²SCAN single point (60 atoms, 56 k-points, cell with vacuum): 54 s on 16 vCPUs (AMD EPYC).", "r²SCAN relaxation in a fixed cell (48 atoms, 28 k-points, cell with vacuum, 6 steps): 58 s on 16 vCPUs (Intel Xeon).", "r²SCAN single point, 2 runs: 34 s (48 atoms, 60 k-points, cell with vacuum) and 62 s (24 atoms, 780 k-points) on 16 vCPUs.", "Together these used 3.2 vCPU-hours.", "These runs were for 3 cuts of its faces together."]}}